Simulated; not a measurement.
{"formula": "Pd3Si", "space_group": "I-4", "property": "plasma frequency and Fermi velocity", "method": {"name": "r²SCAN", "program": "The DFT code and BoltzTraP2 26.3.1", "known_error": "In our tests on 28 metals, its plasma frequencies missed the measured ones by 13% in the median and were mostly too high, most of all in the magnets Fe and FeSn, at 1.7 and 2.6 times the measured."}, "notes": ["BoltzTraP2 interpolated the bands from 1076 irreducible k-points. The sums over the Fermi surface are at 300 K, without spin–orbit coupling. The plasma frequency is Drude's, unscreened. All electrons are taken to have one mean free path λ, which isn't calculated. Correlations that make electrons heavier are left out."], "caution": "The crystal's structure or ground state is in some doubt; see the notes after the results.", "structure": {"cell": {"a": 9.803, "c": 4.764}, "sites": [["Pd", "8g", 0.0284, 0.1353, 0.2283], ["Pd", "8g", 0.0799, 0.6104, 0.0028], ["Pd", "8g", 0.1752, 0.7216, 0.502], ["Si", "8g", 0.0411, 0.2145, 0.7334]], "relaxed_in": "r²SCAN", "starting_structure": "a calculated one from the Alexandria database"}, "values": {"plasma_frequency_eV": 3.66, "rms_fermi_velocity_1e5_m_per_s": 4.18, "resistivity_times_mean_free_path_1e-16_ohm_m2": 16.6, "lowest_plasma_frequency_eV": 3.53, "highest_plasma_frequency_eV": 3.91, "resistivity_times_mean_free_path_along_best_axis_1e-16_ohm_m2": 14.6, "resistivity_times_mean_free_path_along_worst_axis_1e-16_ohm_m2": 17.8}, "ground_state": {"method": "r²SCAN", "program": "dft", "energy_above_hull_meV_per_atom": 27, "magnetic_order": "none"}, "notes_on_the_results": {"notes": ["The plasma frequency is 3.53 eV in the ab plane and 3.91 along c, with a root mean square of 3.66. On their own k-mesh, these sums have 0.42 states per eV and atom at the Fermi level.", "The resistivity times λ is 17.8 × 10⁻¹⁶ Ω m² in the ab plane and 14.6 along c, with a harmonic mean of 16.6.", "The remaining notes are on the crystal's structure and ground state.", "The crystal lies 27 meV per atom above another structure of this formula, one from the Materials Project in space group Pnma."]}, "run_times": {"this_property": ["r²SCAN single point with band energies, 8 runs (16 atoms, 192 k-points): from 16 s (bands at 50 k-points) to 88 s (bands at 538 k-points) on 16 vCPUs (AMD EPYC), summing to 6.8 min.", "BoltzTraP2, band interpolation and Boltzmann transport, 4 runs (16 atoms): from 4 s (8 bands, 50 irreducible k-points) to 9 s (8 bands, 1,076 irreducible k-points) on 4 vCPUs (AMD EPYC), summing to 21 s.", "Together these used 1.8 vCPU-hours."]}}